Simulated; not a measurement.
{"formula": "Zr10AlSnSb4", "space_group": "I422", "property": "orbital make-up of the electronic states", "method": {"name": "r²SCAN, with Löwdin's projections of the states", "program": "our DFT code", "known_error": "In our tests on 61 crystals, our DFT code and VASP agreed within 0.05 eV on a centre and 1 point on a share nine times in ten, but another choice of orbitals often changes a share by 10 to 60% of itself, and typically moves a centre by 0.1 eV, or by 0.3 for an early metal's d and 0.7 for a metal's p."}, "notes": ["Our DFT code projects the states on free atoms' orbitals, made orthogonal by Löwdin's method, and our own script averages over energy, so counts and shares are approximate.", "A shell's centre is the mean energy of the middle 80% of its filled states, over all its element's atoms, and its marks are the means around their 10% and 90% points. Its count includes its share of the bonds, so a formally empty shell has one too.", "Energies are from the Fermi level, and states are counted down to −17 eV. A shell may have gaps between its marks, so its centre is a mean and needn't be a level. Weight in a distant band can pull a mark far out, and the centre too.", "Densities of states are of both spins, and are converged to about 5%, except beside narrow peaks and in dips. Those at the Fermi level are averaged over about 0.1 eV, so beside a steep edge they take in its tail.", "The rest of the states lies in shells that aren't named, such as most elements' outer s, or in no orbital, as between the atoms. Most metals' empty p shells aren't projected on, so their neighbours' counts and shares take in part of that weight.", "These states are calculated without spin–orbit coupling, which would split Sb 5p and Sn 5p."], "values": {"filled_shells": {"Zr 4d": {"electrons_per_atom": 3.2, "centre_eV": -1.77, "lower_mark_eV": -5.1, "upper_mark_eV": -0.4}, "Al 3p": {"electrons_per_atom": 2.3, "centre_eV": -2.59, "lower_mark_eV": null, "upper_mark_eV": -1.1}, "Sn 5s": {"electrons_per_atom": 1.2, "centre_eV": -8.43, "lower_mark_eV": -9.0, "upper_mark_eV": -4.3}, "Sn 5p": {"electrons_per_atom": 3.0, "centre_eV": -3.2, "lower_mark_eV": -5.8, "upper_mark_eV": -1.5}, "Sb 5s": {"electrons_per_atom": 1.5, "centre_eV": -10.28, "lower_mark_eV": -10.8, "upper_mark_eV": -8.7}, "Sb 5p": {"electrons_per_atom": 3.6, "centre_eV": -3.68, "lower_mark_eV": -5.1, "upper_mark_eV": -2.2}}, "states_at_the_fermi_level_per_eV_per_atom": 0.59, "mean_states_per_eV_per_atom_in_ranges_from_the_fermi_level": {"−1.5 to 0 eV": 0.87, "−0.3 to 0 eV": 0.55, "0 to 0.3 eV": 0.76, "0 to 1.5 eV": 0.64}, "shares_at_the_fermi_level_percent": {"Zr 4d": 87, "Sb 5p": 3, "Al 3p": 1, "Sn 5p": 1, "the rest": 7}, "states_at_the_fermi_level_per_eV_per_atom_of_its_element": {"Zr 4d": 0.82, "Al 3p": 0.1, "Sn 5s": 0.005, "Sn 5p": 0.1, "Sb 5s": 0.009, "Sb 5p": 0.076}}, "structure": {"cell": {"a": 11.191, "c": 5.595}, "sites": [["Zr", "4c", 0, 0.5, 0], ["Zr", "16k", 0.077, 0.2179, 0.2425], ["Al", "2a", 0, 0, 0], ["Sn", "2b", 0, 0, 0.5], ["Sb", "8j", 0.1631, 0.6631, 0.25]], "relaxed_in": "r²SCAN", "starting_structure": "a calculated one, made by putting other elements into a structure from the Materials Project or the Crystallography Open Database and relaxing it with the learned potential PET-OMat"}, "ground_state": {"method": "r²SCAN", "program": "our DFT code", "energy_above_hull_meV_per_atom": 0, "magnetic_order": "none"}, "notes_on_the_results": {"notes": ["Part of Al 3p lies far down, among the s bands, which pull its lower mark down to −6.8 eV, so that isn't given as a value.", "Within 1.5 eV of the Fermi level the density of states, per eV and atom and averaged over about 0.1 eV, is highest (1.48) at −0.85 eV. It stays above half of that from −1.08 to −0.43 eV. Within 1.5 eV of the Fermi level it is lowest (0.44) at +0.75 eV."]}, "run_times": {"this_property": ["Our DFT code, r²SCAN single point with density of states (16 atoms, 7×7×7 k-mesh, 13×13×13 k-mesh for the density of states): 2.0 min on 16 vCPUs (AMD EPYC)."]}}